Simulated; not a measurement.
{"formula": "YbRh2", "space_group": "Fd-3m", "property": "band gap", "method": {"name": "HSE06, without phonons or spin–orbit coupling", "program": "dft", "known_error": "In our tests HSE06 closed several narrow gaps, of up to 0.3 eV, and an optical one of 0.75 eV. A zero can also be false where the real crystal has a lower symmetry."}, "notes": ["The remaining notes are on the crystal's structure and ground state.", "r²SCAN binds trivalent Yb too weakly, by about 0.6 eV for each Yb atom beyond its usual error, and divalent YbCl₂ by 0.4, in our tests against measurement. It also puts Yb's filled 4f levels too high, which narrows the gap of a compound of divalent Yb or closes it.", "r²SCAN can give a metal moments that are too large, or that the real one lacks, and can choose the wrong order."], "structure": {"origin_choice": 2, "cell": {"a": 7.462}, "sites": [["Yb", "8a", 0.125, 0.125, 0.125], ["Rh", "16d", 0.5, 0.5, 0.5]], "relaxed_in": "r²SCAN", "starting_structure": "a measured one from the Crystallography Open Database"}, "values": {"band_gap_eV": 0.0}, "ground_state": {"method": "r²SCAN", "program": "dft", "energy_above_hull_meV_per_atom": 0, "band_gap_eV": 0.0, "band_gap_with_spin_orbit_eV": 0.0, "magnetic_order": "antiferromagnetic"}, "run_times": {"this_property": ["HSE06 single point with band energies (12 atoms, 72 k-points, bands at 12 k-points, spin-polarised): 17 min on 16 vCPUs (AMD EPYC)."]}}